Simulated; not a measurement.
{"material": "amorphous In₈₉Si₁₁ oxide", "nominal_atomic_percent": {"In": 34.83, "O": 60.86, "Si": 4.31}, "how_its_cells_were_made": "The learned potential PET-MAD-S 1.6 cooled 6 melts of about 98 atoms (starting temperature 3100 to 3700 K) at 68 to 240 K/ps, with its pressure corrected to DFT's, to 45% of their starting temperature, and then to 300 K in a few ps. VASP, in r²SCAN+rVV10 without spin, then relaxed each glass's atoms and volume at 0 K. Springs kept the hot anions from pairing. So fast a quench leaves more disorder than a real glass has, and the composition may really crystallise or unmix.", "cell": "Number 4 of 6. One cell's values scatter about the glass's.", "atoms_in_the_cell": {"In": 36, "O": 62, "Si": 4}, "structure": {"method": "A learned potential's quench, last relaxed in r²SCAN+rVV10 by our DFT code.", "cubic_cell_side_angstrom": 11.062, "positions_angstrom": {"In": [[5.47, 8.94, 8.18], [10.43, 3.78, 4.63], [8.82, 10.62, 1.29], [1.61, 6.12, 2.45], [1.27, 2.3, 8.11], [7.87, 7.63, 6.42], [2.05, 1.73, 2.87], [6.44, 0.42, 6.47], [7.45, 4.69, 2.82], [7.4, 5.56, 8.8], [1.57, 4.6, 10.47], [6.74, 9.36, 4.07], [9.13, 2.49, 9.08], [2.85, 10.57, 7.7], [4.49, 3.7, 2.8], [7.15, 2.54, 0.72], [7.47, 3.94, 5.96], [9.87, 5.83, 0.62], [1.48, 7.78, 9.04], [2.11, 4.83, 5.49], [5.34, 2.94, 8.84], [5.23, 6.28, 5.24], [10.79, 9.29, 5.91], [9.33, 8.31, 9.18], [0.23, 0.02, 10.47], [3.11, 1.56, 10.93], [3.74, 5.8, 8.14], [3.81, 8.71, 0.23], [7.29, 7.95, 0.6], [10.45, 2.53, 1.41], [2.52, 7.92, 5.78], [9.2, 7.24, 3.45], [4.61, 5.51, 0.21], [4.02, 2.4, 5.85], [10.74, 5.28, 7.86], [1.05, 9.23, 2.52]], "O": [[0.08, 3.55, 9.27], [4.68, 0.78, 4.76], [3.19, 4.99, 1.64], [10.57, 1.01, 8.39], [5.94, 2.55, 6.84], [9.05, 1.15, 2.62], [8.56, 9.3, 10.79], [5.92, 4.25, 1.26], [4.09, 10.74, 0.58], [5.9, 9.65, 10.22], [8.8, 4.2, 7.76], [7.93, 9.05, 2.39], [8.21, 1.1, 7.51], [0.14, 9.1, 9.86], [8.82, 5.17, 4.42], [6.72, 5.67, 6.75], [3.04, 3.26, 9.53], [8.81, 3.84, 1.26], [8.13, 6.4, 1.87], [3.78, 4.32, 6.7], [3.37, 8.81, 9.2], [1.37, 9.05, 7.25], [2.0, 0.56, 9.4], [2.97, 3.22, 4.24], [3.41, 9.79, 5.68], [7.35, 0.31, 4.53], [3.25, 6.4, 4.51], [2.46, 10.83, 3.42], [4.79, 9.53, 3.43], [9.7, 7.04, 7.44], [8.62, 2.56, 4.91], [10.8, 7.22, 2.07], [4.4, 7.39, 6.95], [2.49, 1.4, 6.78], [1.21, 1.67, 0.76], [7.16, 7.73, 8.46], [6.9, 2.51, 2.92], [10.37, 0.28, 5.86], [2.95, 6.19, 10.04], [1.74, 6.26, 7.3], [5.38, 5.03, 9.29], [0.65, 5.39, 4.15], [6.85, 7.28, 4.47], [6.82, 0.46, 0.83], [5.34, 7.36, 0.62], [5.83, 4.49, 4.28], [0.46, 3.78, 6.49], [8.48, 6.5, 10.31], [2.36, 7.98, 1.52], [10.94, 10.44, 1.43], [0.2, 6.2, 9.77], [0.43, 4.6, 1.12], [0.94, 8.44, 4.43], [5.18, 1.43, 10.23], [9.52, 1.33, 10.9], [6.58, 9.39, 6.27], [4.93, 10.97, 7.85], [9.36, 9.75, 7.6], [9.11, 8.55, 4.98], [0.23, 2.5, 3.31], [3.78, 2.1, 1.78], [7.28, 3.2, 9.78]], "Si": [[7.98, 1.58, 3.74], [5.57, 11.05, 10.96], [3.85, 10.51, 4.28], [9.6, 0.27, 7.27]]}}, "density": {"method": "The volume that VASP's r²SCAN+rVV10 gave after the learned potential's quench.", "known_error": "It was 4% from the measured density (root mean square) in 45 oxide glasses and dense films.", "g_per_cm3": 6.43}, "thermal_conductivity": {"method": "Calculated by the harmonic theory of Allen and Feldman, in r²SCAN+rVV10 without spin, by our plane-wave PAW DFT code. That relaxed the cell's atoms again at its volume, to 0.003 eV/Å, and found its force constants by perturbation theory, at 500 eV and Γ. They were interpolated to 4×4×4 wavevectors, with the long-ranged forces of the Born charges. A mode's diffusivity sums its couplings to the others by the heat flux, and we gave that sum's delta function a Gaussian's standard deviation of 1 meV, which is four spacings of the lower half of the modes. The modes have Bose–Einstein statistics, and the structure is frozen at every temperature. Anharmonicity, the long free paths of sound waves, any electrons' heat and a film's interfaces are left out.", "known_error": "It usually reads low, and it failed its check on films. For about 55 bulk oxide glasses at room temperature, it gave a median 0.8 of the measured value, and 0.65 to 1.1 for eight in ten. About a quarter of those were measured as diffusivities, which we multiplied by our own heat capacities. For 19 oxide and nitride films the median was 0.8 too, but that range was 0.5 to 1.6, and it predicted the changes between one laboratory's films no better than assuming none. In–Zn and In–Ga–Zn oxides read 0.45 to 0.75, and no oxide of Hf or Zr could be checked. Other temperatures are nearly unchecked, and the cold values can be much lower still, as Si₃N₄'s was at 100 K.", "at_300_k_w_per_m_k": 0.729, "along_x_y_and_z_at_300_k_w_per_m_k": [0.793, 0.742, 0.654], "by_temperature_w_per_m_k": {"100 K": 0.428, "150 K": 0.553, "200 K": 0.636, "250 K": 0.691, "300 K": 0.729, "400 K": 0.774, "500 K": 0.799, "600 K": 0.813}}, "dielectric_response": {"method": "Perturbation theory in r²SCAN+rVV10 by our DFT code, on a shifted 2×2×2 mesh, with the ions' part from the harmonic modes at Γ. One soft mode can dominate that part in a cell.", "known_error": "These weren't themselves checked against measurements. In 356 oxide cells both constants were a median 2% above those of a method in VASP, whose static constant erred by about 25% against measured oxides. That one was 1.6 to 1.8 times too high for five of nine films with much La or Zr, and only 0.4 to 0.6 of the four highest measured constants, those of Nb₂O₅, SrTa₂O₆, LaLuO₃ and a bismuth borate.", "electronic_dielectric_constant": 4.2, "static_dielectric_constant": 17.6, "mean_born_charges_e": {"In": 3.24, "O": -2.09, "Si": 3.25}}, "notes_on_the_results": {"remarks": ["1 of the 6 melts showed Bragg peaks at first, and ended amorphous only when cooled again, faster."]}, "run_times": ["r²SCAN+rVV10 relaxation, perturbation theory with a field and Allen–Feldman sums in our DFT code (102 atoms): 679 s on 16 vCPUs (AMD EPYC)."]}